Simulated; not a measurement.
{"material": "Pca2₁ ZrO₂(110) on Fm-3m CoSi₂(110)", "what": "A dielectric film's permittivity, and the inverse capacitance of its ideal interface, calculated in r²SCAN+rVV10", "check_against_measurements": "The interface capacitance from this method failed its check against measurements, so it is only an ideal, abrupt interface's and shouldn't be taken for a real device's. On six measured capacitors it did worse than guessing, being about 60 m²/F too low for two of amorphous Al₂O₃, for which sapphire stood in, and from 7 too low to 9 too high for the others. The permittivities were far better than guessing, but also missed the bars that were set beforehand: the static one through a few crystals with soft modes, and the electronic one narrowly.", "cell": {"method": "Both lattices are from r²SCAN+rVV10 in VASP, and the electrode is strained to fit the film. This is the pair's smallest fit, whose faces needn't be those that would grow. The learned potential PET-MAD, with D3's dispersion, relaxed 32 placings and chose the endings and how the two lie. r²SCAN+rVV10 in our DFT code then relaxed the stack to 0.01 eV/Å, within any symmetry that it nearly had, and with the electrode's last 3 Å held where that potential left it. The DFT runs have no spin. It wasn't searched for unstable modes, and nothing tests whether the two would react.", "film": {"bulk_lattice_lengths_A": [5.272, 5.064, 5.085], "atoms": 72, "thickness_between_outer_atoms_A": 20.6, "plane_at_the_interface_before_relaxing": "2 Zr and 3 O"}, "electrode": {"bulk_lattice_lengths_A": [5.308, 5.308, 5.308], "atoms": 36, "thickness_between_outer_atoms_A": 10.0, "plane_at_the_interface_before_relaxing": "2 Co and 4 Si", "strain_in_the_plane": "−2.6% and −4.2%"}, "shortest_distance_across": "1.71 Å, from the electrode's Si to the film's O"}, "definitions": "The permittivity is along the film's normal. For a film of thickness t, 1/C per area is t/(ε ε₀) plus this one interface's inverse capacitance, and a capacitor's other interface adds its own. t counts from where the film would begin if all its atoms had the density of its middle, and each Å by which that plane is moved into the film adds 11.29/ε m²/F. A negative value only means that the film acts thinner than t. The added oxide thickness is the same quantity in Å of SiO₂. The electrode's imperfect screening is included. A small part of that, the Fermi level's rise within its bands, was worked out from its levels outside the program. Here t counts from 1.06 Å above the electrode's highest atom. Our DFT code's own output counts t from the input's dielectric_boundary, midway between the two sides, and lacks that small part, so it prints another value.", "with_relaxed_ions": {"method": "r²SCAN+rVV10, on 5×4 k-points with 0.15 eV of Gaussian smearing. A charged sheet over the film draws in 3×10¹² electrons per cm², and the values come from a straight line through the potential's change in the film. The ions relax in its field, at 0 K, with the film free along its normal and in shear but clamped in its plane. Constant forces cancel those that the first relaxation left.", "program": "Our DFT code (PAW, 500 eV)", "known_error": "The permittivity was a median of 4% from measurements at room temperature, on 39 crystals, but four of the five measured above 30 came out 18 to 110% too high. The inverse capacitance failed its check, and in trials on about 40 stacks a thicker film, a tighter relaxation or an electrode's finer k-mesh moved it by up to 0.8 m²/F, but for one that then fell into another structure.", "errors_from_the_lines_bend_and_any_leak_alone": {"permittivity": 0.1, "inverse_capacitance_m2_per_F": 0.02}, "static_permittivity": 24.4, "inverse_interface_capacitance_m2_per_F": 0.9, "added_oxide_thickness_A": 0.3}, "with_frozen_ions": {"method": "r²SCAN+rVV10, on 5×4 k-points with 0.15 eV of Gaussian smearing. A charged sheet over the film draws in 3×10¹² electrons per cm², and the values come from a straight line through the potential's change in the film. The ions are frozen.", "program": "Our DFT code (PAW, 500 eV)", "known_error": "The permittivity was 5% too high on average, against 36 measured crystals. This inverse capacitance wasn't compared with measurements. A k-mesh twice as fine moved it by up to 0.3 m²/F on ten electrodes. VASP repeated it within 0.5 on five of the six stacks that had a value in both codes.", "errors_from_the_lines_bend_and_any_leak_alone": {"permittivity": 0.005, "inverse_capacitance_m2_per_F": 0.02}, "electronic_permittivity": 5.11, "inverse_interface_capacitance_m2_per_F": 0.8, "added_oxide_thickness_A": 0.3}, "bulk_crystal": {"method": "The dielectric response of the film's bulk crystal in r²SCAN+rVV10, along the film's normal, at 0 K and in a fixed cell", "program": "our DFT code", "known_error": "Against measurements, the electronic value was 5% too high on average (41 crystals). The static one was a median of 5% off (43), but up to 60% too high where a mode is soft, and over three times too high in rutile.", "pressure_at_this_lattice_GPa": -0.3, "static_permittivity": 24.4, "electronic_permittivity": 5.11}, "structure": {"about": "As relaxed above. The first 72 atoms are the film's.", "cell_in_the_plane_A": [[5.085, 0.0], [0.0, 7.31]], "symbols": "O O O Zr Zr O O Zr Zr O O O O O O Zr Zr O O Zr Zr O O O O O O Zr Zr O O Zr Zr O O O O O O Zr Zr O O Zr Zr O O O O O O Zr Zr O O Zr Zr O O O O O O Zr Zr O O Zr Zr O O O Co Si Si Co Si Si Co Si Si Co Si Si Co Si Si Co Si Si Co Si Si Co Si Si Co Si Si Co Si Si Co Si Si Co Si Si", "positions_A": "1.24 7.27 38.22; 3.48 4.35 38.18; 3.88 7.15 38.01; 0.06 1.54 37.78; 5.04 5.48 37.75; 0.89 3.46 37.68; 3.33 1.95 36.87; 2.57 7.28 36.45; 2.60 3.79 36.43; 1.30 5.59 36.12; 0.79 1.15 36.00; 3.87 5.51 35.99; 1.30 3.44 34.62; 3.29 0.55 34.58; 3.85 3.33 34.47; 0.06 5.15 34.31; 5.10 1.67 34.15; 0.74 6.99 33.72; 3.29 5.48 33.24; 2.58 3.51 32.77; 2.58 7.28 32.64; 1.29 1.83 32.47; 0.75 4.58 32.39; 3.84 1.69 32.36; 1.30 6.96 30.95; 3.27 4.06 30.92; 3.84 6.83 30.82; 0.04 1.37 30.68; 0.03 5.14 30.56; 0.72 3.18 30.05; 3.28 1.67 29.60; 2.57 7.01 29.10; 2.57 3.47 28.98; 1.29 5.33 28.85; 0.74 0.78 28.75; 3.84 5.19 28.72; 1.29 3.16 27.30; 3.28 0.26 27.27; 3.84 3.02 27.16; 0.03 4.87 27.04; 0.03 1.34 26.92; 0.74 6.68 26.42; 3.28 5.18 25.94; 2.57 3.21 25.44; 2.57 6.98 25.32; 1.29 1.53 25.21; 0.74 4.29 25.10; 3.83 1.38 25.06; 1.29 6.68 23.66; 3.28 3.75 23.61; 3.84 6.52 23.50; 0.03 1.07 23.40; 0.02 4.83 23.27; 0.75 2.87 22.78; 3.32 1.38 22.26; 2.57 6.70 21.80; 2.54 3.16 21.65; 1.28 5.05 21.59; 0.81 0.54 21.44; 3.82 4.84 21.39; 1.26 2.99 19.97; 3.35 7.17 19.98; 3.81 2.67 19.82; 5.05 4.58 19.71; 5.09 1.03 19.65; 0.73 6.34 19.15; 3.35 4.84 18.53; 2.56 2.87 18.09; 2.44 6.64 18.09; 1.39 1.21 18.20; 0.86 4.11 17.62; 3.88 0.95 17.66; 5.00 1.44 6.00; 1.25 6.92 6.04; 3.68 6.92 6.04; 2.46 6.92 8.00; 3.77 1.44 7.89; 1.16 1.44 7.89; 5.02 1.43 9.88; 1.24 6.91 9.88; 3.70 6.92 9.87; 2.47 6.92 11.81; 3.78 1.41 11.81; 1.15 1.44 11.80; 4.80 1.38 13.98; 1.14 6.96 13.60; 3.67 6.75 13.76; 2.22 6.49 15.51; 3.69 0.92 15.94; 1.28 1.19 15.57; 5.00 5.09 6.00; 1.25 3.27 6.04; 3.68 3.27 6.04; 2.46 3.27 8.00; 3.77 5.09 7.89; 1.16 5.09 7.89; 5.01 5.09 9.88; 1.23 3.26 9.88; 3.71 3.25 9.87; 2.48 3.26 11.80; 3.79 5.10 11.80; 1.16 5.07 11.81; 0.15 5.04 14.00; 1.27 3.10 13.74; 3.81 3.32 13.57; 2.72 2.86 15.44; 3.65 4.83 15.56; 1.22 4.51 16.00"}, "run_times": ["structure search with the learned potential PET-MAD and D3 (108 atoms): 221 s on 16 vCPUs (Intel Xeon).", "r²SCAN+rVV10 relaxation of the stack in our DFT code (108 atoms): 332 s on 16 vCPUs (AMD EPYC).", "r²SCAN+rVV10 gating of the stack with frozen ions in our DFT code (108 atoms): 537 s on 16 vCPUs (AMD EPYC).", "r²SCAN+rVV10 gating of the stack with relaxed ions in our DFT code (108 atoms): 1,182 s on 32 vCPUs (AMD EPYC).", "r²SCAN+rVV10 dielectric response of the bulk crystal in our DFT code (12 atoms): 41 s on 16 vCPUs (AMD EPYC)."]}